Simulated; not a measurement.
{"formula": "BaZnF4", "space_group": "Cmc2_1", "property": "the elastic constants, and the bulk, shear and Young's moduli", "method": {"name": "small strains, starting from the crystal as relaxed in revPBE", "program": "our DFT code", "run_in": "revPBE", "as_run": ["Our DFT code strained the relaxed crystal, in revPBE."], "by_quantity": ["bulk modulus: revPBE, Hill's mean"], "in_general": "The cell is strained slightly along each independent direction, its atoms are relaxed, and the elastic constants are read from the stresses, in the ground state's own method and magnetic order. The moduli are Hill's means for a dense polycrystal at 0 K. They say how a perfect crystal gives at first, and nothing of when it yields or breaks. Our DFT code, VASP or ABINIT gives the forces and stresses, and our own scripts fit the constants to them. Outside our DFT code they also relax the atoms, and they correct VASP's stress for its cutoff."}, "notes": ["Our DFT code strained the relaxed crystal, in revPBE."], "values": {"bulk_modulus_in_GPa": 50, "shear_modulus_in_GPa": 20, "Young's_modulus_in_GPa": 52}, "structure": {"cell": {"a": 4.264, "b": 15.263, "c": 6.048}, "sites": [["Ba", "4a", 0, 0.1515, 0], ["Zn", "4a", 0, 0.4156, 0.0457], ["F", "4a", 0, 0.0798, 0.5726], ["F", "4a", 0, 0.3027, 0.2367], ["F", "4a", 0, 0.3392, 0.7715], ["F", "4a", 0, 0.4686, 0.3837]], "relaxed_in": "revPBE", "starting_structure": "a measured one from the Crystallography Open Database"}, "notes_on_the_results": {"notes": ["Elastic constants in GPa (atoms relaxed under strains of about 1%, x along a and y in the plane of a and b): C₁₁ = 103, C₁₂ = 35.3, C₁₃ = 52.8, C₂₂ = 61.4, C₂₃ = 33.0, C₃₃ = 67.2, C₄₄ = 12.1, C₅₅ = 35.6, C₆₆ = 22.9.", "A polycrystal, by Hill's mean: bulk modulus 50.3 GPa, shear modulus 19.8 GPa, Young's modulus 52.4 GPa, Poisson's ratio 0.33."]}, "run_times": {"this_calculation": ["Our DFT code, revPBE relaxation in a fixed cell for the elastic constants, 6 runs (12 atoms, 135 k-points): from 14 s (6 steps) to 34 s (5 steps) on 16 vCPUs, summing to 2.1 min.", "Our DFT code, revPBE relaxation in a fixed cell for the elastic constants (12 atoms, 135 k-points, 4 steps): 21 s on 4 vCPUs (AMD EPYC).", "Together these used 35 vCPU-minutes."]}}